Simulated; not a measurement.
{"formula": "LaPdIrO6", "space_group": "P-31c", "property": "lattice thermal conductivity", "of": {"temperature_K": 300}, "method": {"name": "the phonons' Boltzmann equation with three-phonon, four-phonon and isotope scattering but none by spins, and wave-like tunnelling between branches, on forces from r²SCAN", "program": "The DFT code, phono3py 4.13 and FourPhonon 1.3, with our own scripts for the force constants", "known_error": "Our test against measurement left out runs that failed such a check."}, "notes": ["The crystal is taken as perfectly ordered, and any mixing of its elements on one kind of site, as in a solid solution, would usually lower the conductivity, and greatly if their masses differ widely.", "The forces are those of the antiferromagnetic state that was calculated, at 0 K. Heat that the spins carry is left out, and so is their scattering of phonons. That scattering would lower the lattice's part, above all where the spins are disordered. In our test at 300 K, MnF₂, MnO and MnTe, and NiO and Fe₂O₃ with a U, came out at 0.7 to 1.4 times their measured conductivities, but Cr₂O₃ at 3.4 times.", "Wavevectors q are in the reciprocal axes of the conventional cell.", "The values leave out spin–orbit coupling.", "The remaining notes are on the crystal's structure and ground state.", "The ground state's two gaps alone don't show whether spin–orbit coupling has inverted the bands.", "With spin–orbit coupling a gap in r²SCAN is usually too narrow, unless the bands are inverted, so it needn't be nearer the real one than the gap without.", "The magnetic orders were compared without spin–orbit coupling, which is strong on Ir, and can change which is lowest.", "r²SCAN can choose the wrong magnetic order, or give one to a crystal that really has none."], "caution": "Some of these results are doubtful; see the notes after them.", "values": {"conductivity_W_per_m_K": null}, "structure": {"cell": {"a": 5.227, "c": 10.296}, "sites": [["La", "2b", 0, 0, 0], ["Pd", "2c", "1/3", "2/3", 0.25], ["Ir", "2d", "2/3", "1/3", 0.25], ["O", "12i", 0.006, 0.3711, 0.6451]], "relaxed_in": "r²SCAN", "starting_structure": "a calculated one from the Alexandria database"}, "ground_state": {"method": "r²SCAN", "program": "dft", "energy_above_hull_meV_per_atom": 19, "magnetic_order": "antiferromagnetic"}, "notes_on_the_results": {"notes": ["The conductivity isn't settled, since the fitted force constants miss the cubic forces by 26.7%, where the limit is 25%. That is a failure of the fit, which in a magnet or a metal can come of the electrons changing their state as the atoms move.", "The solution itself came to 4.40 W/(m K), as a mean over directions. That and the figures below may be far off, and count as no values. The force constants were fitted to the forces in 78 randomly displaced supercells, with Born charges found by perturbation theory with PBEsol+U, on the crystal as relaxed in that, with a U of 2.5 eV on Ir.", "By direction, the solution came to 4.91 W/(m K) in the plane of a and b, and 3.38 along c.", "The heat capacity is 2.38 MJ/(m³ K). In displacements as large as classical thermal motion's, the cubic forces are 16% of the harmonic ones. The strongest bonds set that figure, which says little of a loosely held atom. Over all the modes, most of which carry little heat, the phonons' widths are on average 1.7% of their frequencies. Four-phonon collisions make 5% of the scattering of those that carry the heat.", "Half of the heat is carried by phonons below 58 cm⁻¹, and nine tenths below 213, in a spectrum that reaches 692 and whose widest gap runs from 344 to 414. Half is carried by free paths of over 17 nm, in modes that hold 1.9% of the heat capacity. Half is carried by phonons that are faster than 2.3 km/s, and half by those that live longer than 7.7 ps. These medians follow whichever modes still carry the heat, so more scattering can raise them.", "By frequency, in steps of 50 cm⁻¹ from zero, the shares of the heat are 37, 39, 7, 6, 5 and 3%, with 4% above 300. By branch, counted from the lowest at each wavevector, the first 6 carry 16, 18, 23, 7, 8 and 4%, and the other 48 together 25%.", "These are the 8 modes with the largest shares of the heat on this mesh of 405 wavevectors, each with its number of equivalent wavevectors, its frequency, speed and lifetime, and their joint share: branch 3 at q = (1/9, 0, 0), ×6, 46 cm⁻¹, 5.4 km/s, 23 ps, 8.1%; branch 3 at q = (1/9, 0, 1/5), ×12, 54 cm⁻¹, 4.8 km/s, 12 ps, 5.3%; branch 1 at q = (1/9, 0, 1/5), ×12, 25 cm⁻¹, 2.5 km/s, 34 ps, 4.0%; branch 2 at q = (1/9, 0, 1/5), ×12, 26 cm⁻¹, 2.7 km/s, 21 ps, 3.0%; branch 3 at q = (0, 0, 1/5), ×2, 31 cm⁻¹, 4.6 km/s, 35 ps, 2.4%; branch 2 at q = (1/9, 0, 0), ×6, 25 cm⁻¹, 3.0 km/s, 21 ps, 2.2%; branch 5 at q = (1/9, 0, 2/5), ×12, 70 cm⁻¹, 3.6 km/s, 8.7 ps, 1.8%; branch 5 at q = (1/9, 1/9, 0), ×6, 77 cm⁻¹, 4.8 km/s, 8.4 ps, 1.6%. The modes nearest Γ also stand for the longer waves that the mesh misses, so their shares, and those of the lowest frequencies, depend on the mesh.", "It would be 5% higher without four-phonon scattering, the same with one isotope of each element, and the same by relaxation times, which treat every collision as resisting the flow. Tunnelling between modes gives 7% of it, or 0.32 W/(m K), which is left out of the shares of the heat above. Our own correction for the longest sound waves, which phono3py's mesh samples poorly, gives 11% of the conductivity. In grains of 100 nm, whose walls scatter every phonon, it is 3.45 W/(m K), or 78% as much. That includes 0.32 W/(m K) of tunnelling, which was calculated again with the walls' scattering added to the modes' widths. Of the heat in those grains, tunnelling aside, half is carried below 70 cm⁻¹ and nine tenths below 240, and the lowest three branches carry 49%. With tunnelling, the conductivity within such a grain is 3.87 W/(m K) along a, 3.87 along b and 2.62 along c. Tunnelling isn't calculated again for the mean values without four-phonon scattering and with one isotope of each element, but is held at 0.32 W/(m K).", "By the fitted force constants, the lowest optical mode at Γ is 67 cm⁻¹, moving the atoms mostly perpendicular to c, with 49% of its kinetic energy on Ir, 28% on Pd and 24% on O; and the lowest mode of the waves that double the cell, at M, is 23 cm⁻¹, moving the atoms mostly perpendicular to c, with 42% of its kinetic energy on La, 30% on Ir, 16% on O and 12% on Pd. Under 40 cm⁻¹ the fit can be off by tens of cm⁻¹, and can hide a weak instability. A mode can be low because its atoms are heavy, so these shares needn't show which atom is held most loosely.", "In its harmonic spectrum, by frozen waves, a mode at Γ or on the zone's boundary is too soft, beside the calculation's noise, to be sure of its frequency or that it's real.", "The remaining notes are on the crystal's structure and ground state.", "Without a U, the gap in r²SCAN of a compound with moments on an open d shell can be several times too narrow."]}, "run_times": {"this_property": ["Drawing of randomly displaced supercells: 2 s on 4 vCPUs (AMD EPYC).", "r²SCAN single point, 82 runs (spin-polarised): from 59 s (54 atoms, 30 k-points) to 5.1 min (90 atoms, 36 k-points) on 16 vCPUs (AMD EPYC), summing to 3.5 h.", "PBEsol+U single point, 10 runs (18 atoms, spin-polarised): from 8 s (32 k-points, light settings) to 29 s (196 k-points) on 4 vCPUs (AMD EPYC), summing to 2.8 min.", "PBEsol+U search for the lowest filling of the orbitals, 2 runs (18 atoms, 12 k-points, spin-polarised, light settings): 8 to 67 s each on 4 vCPUs (AMD EPYC).", "PBEsol+U relaxation (18 atoms, 75 k-points, spin-polarised, 5 steps): 17 s on 16 vCPUs (AMD EPYC).", "PBEsol+U single point with band energies (18 atoms, 196 k-points, bands at 73 k-points, spin-polarised): 25 s on 16 vCPUs (AMD EPYC).", "PBEsol+U single point with band energies, 2 runs (18 atoms, 196 k-points, spin-polarised): 31 s (bands at 6 k-points) and 35 s (bands at 10 k-points) on 4 vCPUs (AMD EPYC).", "PBEsol+U DFPT permittivity and Born charges with their ground state (18 atoms, 196 k-points, further k-points of its own for the field's response, spin-polarised): 83 s on 16 vCPUs (AMD EPYC).", "phono3py and FourPhonon, phonon Boltzmann transport with three-phonon scattering and randomly sampled four-phonon processes, after a fit of force constants to given forces (18 atoms, 405 three-phonon q-points): 3.4 min on 16 vCPUs (AMD EPYC).", "Together these used 57 vCPU-hours."]}}